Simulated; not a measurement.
{"formula": "AgAl3As2Te2", "space_group": "P-4m2", "property": "spin–orbit splittings at the band edges", "method": {"name": "r²SCAN with spin–orbit coupling", "program": "dft", "known_error": "In our tests on 11 semiconductors with no atom heavier than tellurium, r²SCAN's split-off energies were typically 5% under the measured ones (in Carrier and Wei, arXiv:cond-mat/0403409), while its gaps are usually too narrow, and its spin splittings have had only one test against measurement (Sakano et al., arXiv:1205.3005)."}, "notes": ["The bands, and so the gap, were made self-consistent with spin–orbit coupling, with no atom moved.", "The remaining notes are on the crystal's structure and ground state.", "r²SCAN+rVV10 puts Cu's and Ag's filled d levels too high, so such a compound's gap is typically 0.6 to 1.1 eV too narrow, and can close."], "structure": {"cell": {"a": 4.123, "c": 12.369}, "sites": [["Ag", "1a", 0, 0, 0], ["Al", "1d", 0, 0, 0.5], ["Al", "2f", 0.5, 0.5, 0.2775], ["As", "2g", 0, 0.5, 0.3886], ["Te", "2g", 0, 0.5, 0.8522]], "relaxed_in": "r²SCAN+rVV10", "starting_structure": "a calculated one, made by putting other elements into a structure from the Materials Project or the Crystallography Open Database and relaxing it with the learned potential PET-OMat"}, "values": {"r²SCAN_gap_without_the_coupling_eV": 1.17, "r²SCAN_gap_with_the_coupling_eV": 1.13, "valence_top_at": "Γ", "conduction_bottom_at": "Z", "valence_spin_splitting_meV": 0, "valence_spin_splitting_coefficient_α_eV_Å": 0.05, "conduction_spin_splitting_meV": 0, "conduction_spin_splitting_coefficient_α_eV_Å": "under 0.05"}, "ground_state": {"method": "r²SCAN+rVV10", "program": "dft", "energy_above_hull_meV_per_atom": 32, "magnetic_order": "none"}, "notes_on_the_results": {"notes": ["Without the coupling, neither edge is a threefold level that lies clear of the other bands, so no split-off energy is given.", "Spins at the valence edge: the band's two branches lie within 1 meV of each other. Near Γ they part by 2αk, with a linear coefficient α of 0.05 eV Å across [0 0 1] and next to nothing along it. The two branches carry next to no spin.", "Spins at the conduction edge: the band's two branches lie within 1 meV of each other. Near Z they have no splitting that is linear in k, or one with a coefficient under 0.05 eV Å."]}, "run_times": {"this_property": ["r²SCAN single point, 2 runs (8 atoms): 10 s (50 k-points) and 10 s (243 k-points) on 4 vCPUs.", "r²SCAN single point with band energies, 2 runs (8 atoms, 50 k-points): 9 s (bands at 10 k-points) and 12 s (bands at 42 k-points) on 4 vCPUs (AMD EPYC).", "r²SCAN+SOC single point with band energies (8 atoms, 50 k-points, with a search for the band edges over many further k-points): 26 s on 16 vCPUs (AMD EPYC).", "Together these used 9.7 vCPU-minutes."]}}